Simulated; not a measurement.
{"what": "Modifying a surface, as before an etch: added I, on bare NiAl(110)", "coverage": "12 I atoms in the cell, which is 13.0 per nm², or 3/2 for each (1×1) cell of the unreconstructed face", "series": "The coverage changes, through 1, 4, 8 and 12 in the cell.", "method": "Plane-wave PAW DFT in our DFT code, with a smooth cutoff centred on 570 eV, a Γ-centred 3×3 mesh, a dipole correction, and Gaussian smearing of 0.2 eV, extrapolated to zero. Slabs and gases were relaxed in r²SCAN+rVV10. RPBE and rev-vdW-DF2 are single points on the r²SCAN+rVV10 structures and lattice, and of those only rev-vdW-DF2 has dispersion. The cell keeps the untreated lattice, so a modified layer can be strained. Energies have no zero-point, thermal or spin–orbit terms, and none is a barrier. Each slab's energy had a search for lower electronic states, spin-polarised ones included. Each gas is the lowest of a few shapes, in each functional's own lowest spin, which needn't be the measured ground state.", "starting_surface": "Al₃₂Ni₃₂, over 92.4 Å². The slab was cut from the bulk crystal, with 4 atomic layers. The lowest 2 are held at the bulk's places.", "search": "Basin hopping with short anneals, on the learned potentials PET-MAD-XS and PET-MAD-S (1.6), which have no spin, tried 13,071 structures, with the added atoms on the surface, in its bonds and beneath it. From the lowest, 400 more were tried on another learned potential. In at least one round the lowest there didn't count, as part of its layer had come off or stood too high. The lowest structures with other added elements were also tried here, first on a learned potential. The surface's own atoms could move, but none was added or lost. A structure didn't count if a molecule had come off, if two like added atoms had bonded, if one lay among the held atoms, or if it stood over 6 Å above the starting top. As that limit had refused lower structures here, a last search of 7,112 more, and then on the other potential, allowed 9 Å. DFT calculated 25 of them and relaxed 12, with PET-MAD-S choosing the optimiser's steps. DFT ranked them without spin, apart from the few that had a search for lower states, and then tried 22 of the others again with spin. The lowest in this cell needn't be the real surface's form, nor one that it can reach.", "known_errors": "This kind's check against measurements passed for structures, and missed for energies and levels. In r²SCAN+rVV10, 25 bond lengths of adatoms on metals, Si and Ge were off by a mean 1.3% (0.03 Å), and the commonest site was right in all 30 layers, though for I on Ni(100) the lowest structure was a rebuilt one, and not the measured overlayer. It overbound H, O, Cl and I on metals by a mean 12% of the bond to the free atom (0.41 eV in 14 cases, against a mark of 8%), and by 28% in the four with a halogen. On those 14, rev-vdW-DF2 erred by 12% and RPBE by 5%. They take the lowest calculated coverage, which can be below the measured one. In r²SCAN+rVV10, eight changes of a work function, ionisation energy or electron affinity were off by a mean 38% (0.51 eV, against a mark of 25%), and 11 of 12 measured signs were right. The largest error was 87% (2.6 eV), for O on diamond, where the search found a rebuilt layer that the real surface needn't have. Against nine measured enthalpies of reactions among main-group gases, the bare electronic energies were off by a mean 2% (0.16 eV) in r²SCAN+rVV10, 8% in RPBE, 5% in rev-vdW-DF2 and 2% in HSE06. Against four of tungsten's fluorides, which also lack spin–orbit coupling, r²SCAN+rVV10 overbound by a mean 7% (0.9 eV). Removal energies haven't been checked against measurements, and aren't etch rates. They can jump by several eV between coverages, with how well the hole heals. Of about 1,600 whose remaining atoms another calculation also reached, a fifth were over 10% lower with the rest in its lowest known form. RPBE's removal energies can be far below the others'. In one test each on Si, TiN and HfO₂, relaxing the slabs in RPBE at its own volume raised them by 1, 5 and 19% (up to 0.65 eV), which closed under a fifth of that difference. A second search, twice as hard and from another seed, ended over 0.05 eV a cell above or below the first in 3 of 78 plain overlayers, and in 33 of 76 rebuilt layers. Those 33 differed by a median 3% of the mean reaction energy (0.04 eV), and four by over 10%. On the same structures and one k-point, VASP differed from our DFT code by a mean 0.7% in both 173 reaction energies (0.01 eV) and 100 removal energies (0.03 eV). Lower structures can still have been missed. A rebuilt layer's shift of levels depends on the structure that its search ended in, which all the methods share. In 76 such layers a second search moved it by a mean 22% (0.24 eV) in r²SCAN+rVV10, and by up to 2 eV, with a change of sign. It moved 78 plain overlayers' shifts by a mean 4%, and seven of those by 0.05 to 0.5 eV.", "lowest_structure_in_r²SCAN+rVV10": "Back bonds broken in the cell: 14. Added atoms that lie beneath a neighbour: 4. Atoms other than H, N, O, S and halogens that lie over 1.2 Å from the starting places that they best match: 2 Al (up to 7.9 Å; 2 lifted by over 1.5 Å, and at most 6.4) and 1 Ni (up to 2.4 Å). New bonds among the surface's own atoms: 3 Ni–Ni.", "reaction_energies_eV (negative is downhill)": [{"reaction": "1/2 I₂(g) → I(surface)", "mean_from_the_starting_surface": {"r²SCAN+rVV10": -1.25, "RPBE": -0.68, "rev-vdW-DF2": -1.12}, "methods_on_its_sign": "they agree", "mean_from_8_to_12_in_the_cell": {"r²SCAN+rVV10": -0.95, "RPBE": -0.51, "rev-vdW-DF2": -0.87}}, {"reaction": "I(g) → I(surface)", "mean_from_the_starting_surface": {"r²SCAN+rVV10": -2.29, "RPBE": -1.68, "rev-vdW-DF2": -2.24}, "methods_on_its_sign": "they agree"}, {"reaction": "HI(g) → I(surface) + 1/2 H₂(g)", "mean_from_the_starting_surface": {"r²SCAN+rVV10": -1.2, "RPBE": -0.64, "rev-vdW-DF2": -1.11}, "methods_on_its_sign": "they agree"}], "taking_off_an_atom": {"about": "The energy to take one atom of the surface into the gas, alone or with ligands from within 5 Å. PET-MAD-S ranked up to 12 unlike atoms that have enough within that reach, mostly with only their own and the nearest others, and DFT relaxed what the easiest of those left behind. That had no further search, so each value is an upper bound on its reaction's energy in this cell. A lone atom was taken from a modified site. Bonds and moves are net changes, since a like atom can drop into the hole. Only these products were tried.", "from_this_surface": [{"leaves_as": "NiI(g)", "its_unpaired_electrons_in_r²SCAN+rVV10": 1, "energy_eV": {"r²SCAN+rVV10": 4.88, "RPBE": 3.4, "rev-vdW-DF2": 4.83}, "methods_on_the_sign": "they agree", "bonds_cut": {"Ni–Ni": 1, "Al–Ni": 5, "Al–I": 1}, "net_bonds_gained_by_the_rest": {"Al–I": 2, "Ni–I": 1}, "its_ligands": "It had 1 of its 1 ligand already.", "atoms_tried": 8, "largest_move_of_the_rest_Å": 1.71}, {"leaves_as": "NiI₂(g)", "its_unpaired_electrons_in_r²SCAN+rVV10": 2, "energy_eV": {"r²SCAN+rVV10": 3.99, "RPBE": 2.32, "rev-vdW-DF2": 4.04}, "methods_on_the_sign": "they agree", "bonds_cut": {"Ni–Ni": 1, "Al–Ni": 5, "Al–I": 1, "Ni–I": 1}, "net_bonds_gained_by_the_rest": {"Al–I": 1}, "its_ligands": "It had 1 of its 2 ligands, and took 1 from other atoms.", "atoms_tried": 8, "largest_move_of_the_rest_Å": 3.9}, {"leaves_as": "AlI₃(g)", "its_unpaired_electrons_in_r²SCAN+rVV10": 0, "energy_eV": {"r²SCAN+rVV10": 0.97, "RPBE": -0.26, "rev-vdW-DF2": 0.87}, "methods_on_the_sign": "they disagree, though the two with dispersion agree", "bonds_cut": {"Al–I": 1}, "its_ligands": "It had 3 of its 3 ligands already.", "atoms_tried": 2, "largest_move_of_the_rest_Å": 0.38}], "from_the_starting_surface": [{"leaves_as": "Ni(g)", "its_unpaired_electrons_in_r²SCAN+rVV10": 2, "energy_eV": {"r²SCAN+rVV10": 5.87, "RPBE": 5.21, "rev-vdW-DF2": 5.91}, "methods_on_the_sign": "they agree", "bonds_cut": {"Al–Ni": 6}, "atoms_tried": 1, "largest_move_of_the_rest_Å": 0.11}]}, "the_modified_layer": {"about": "All in r²SCAN+rVV10, as means over each group. For the surface's own atoms, two numbers are the values before and after the modification. Bonds are judged by distance. A back bond joins two of the starting surface's atoms, other than H and terminal groups, and counts as broken once it's 25% longer or another atom has gone into it. ICOHP (more negative for a stronger covalent bond, and not a bond energy) and the bond order ICOBI come from our DFT code's own, still provisional projection, and compare only between bonds of the same elements. Bader's charges are left out where their basins are in doubt. Löwdin's depend on the projection, and show only trends.", "added_atoms": [{"atoms": "3 I, bonded to 1 Al", "height_over_those_Å": 1.27, "Bader_charge_e": -0.71, "Löwdin_charge_e": -0.11, "I–Al": {"length_Å": 2.475, "ICOHP_eV": -5.99, "ICOBI": 1.03}}, {"atoms": "3 I, bonded to 1 Al and 1 Ni", "height_over_those_Å": 2.25, "Bader_charge_e": -0.49, "Löwdin_charge_e": 0.04, "I–Al": {"length_Å": 2.668, "range_Å": [2.63, 2.69], "ICOHP_eV": -4.1, "ICOBI": 0.66}, "I–Ni": {"length_Å": 2.531, "ICOHP_eV": -1.5, "ICOBI": 0.28}}, {"atoms": "2 I, bonded to 1 Al, with at least one of those over 0.6 Å above it", "height_over_those_Å": -0.84, "Bader_charge_e": -0.73, "Löwdin_charge_e": -0.19, "I–Al": {"length_Å": 2.515, "ICOHP_eV": -5.53, "ICOBI": 0.92}}, {"atoms": "1 I, bonded to 2 Al, with at least one of those over 0.6 Å above it", "height_over_those_Å": -0.44, "Bader_charge_e": -0.75, "Löwdin_charge_e": 0.04, "I–Al": {"length_Å": 2.684, "range_Å": [2.6, 2.77], "ICOHP_eV": -3.91, "ICOBI": 0.63}}, {"atoms": "1 I, bonded to 1 Al and 2 Ni", "height_over_those_Å": 2.11, "Bader_charge_e": -0.41, "Löwdin_charge_e": 0.07, "I–Ni": {"length_Å": 2.601, "ICOHP_eV": -1.26, "ICOBI": 0.23}, "I–Al": {"length_Å": 2.734, "ICOHP_eV": -3.46, "ICOBI": 0.55}}, {"atoms": "1 I, bonded to 1 Al and 2 Ni, with at least one of those over 0.6 Å above it", "height_over_those_Å": 0.45, "Bader_charge_e": -0.52, "Löwdin_charge_e": -0.01, "I–Ni": {"length_Å": 2.574, "ICOHP_eV": -1.42, "ICOBI": 0.21}, "I–Al": {"length_Å": 2.764, "ICOHP_eV": -3.45, "ICOBI": 0.55}}, {"atoms": "1 I, bonded to 1 Ni", "height_over_those_Å": 2.36, "Bader_charge_e": -0.47, "Löwdin_charge_e": 0.09, "I–Ni": {"length_Å": 2.551, "ICOHP_eV": -1.35, "ICOBI": 0.26}}], "lowest_and_highest_added_atom_over_the_starting_top_Å": [1.85, 8.71], "mean_distance_to_the_nearest_like_added_atom_Å": {"I": 3.85}, "the_surface's_atoms": [{"atoms": "4 Al, bonded to 1 I of the added atoms", "rise_Å": -0.08, "Bader_charge_e": [1.51, 1.81], "change_of_Löwdin_charge_e": 0.05, "back_bonds_an_atom": {"before": 6.0, "kept": 5.8, "broken": 0.2}, "kept_back_bonds": {"to": "Ni", "length_Å": [2.509, 2.481], "ICOHP_eV": [-1.41, -1.43], "ICOBI": [0.24, 0.234]}}, {"atoms": "2 lifted Al, bonded to 4 I of the added atoms", "rise_Å": 5.45, "Bader_charge_e": [1.51, 2.19], "change_of_Löwdin_charge_e": 0.67, "back_bonds_an_atom": {"before": 6.0, "kept": 0.0, "broken": 6.0}}, {"atoms": "8 Ni, bonded to 1 I of the added atoms", "rise_Å": -0.01, "Bader_charge_e": [-1.81, -1.28], "change_of_Löwdin_charge_e": -0.04, "back_bonds_an_atom": {"before": 6.0, "kept": 4.8, "broken": 1.2, "new": {"Ni": 1.2}}, "kept_back_bonds": {"to": "Al", "length_Å": [2.442, 2.446], "ICOHP_eV": [-1.55, -1.56], "ICOBI": [0.26, 0.253]}}], "broken_back_bonds_in_the_cell": 14}, "levels_eV": {"work_function_before_and_after": {"r²SCAN+rVV10": [4.87, 6.01], "RPBE": [4.62, 5.74], "rev-vdW-DF2": [4.89, 5.96]}, "its_change": {"r²SCAN+rVV10": 1.14, "RPBE": 1.12, "rev-vdW-DF2": 1.08}}, "other_structures": {"others_that_r²SCAN+rVV10_relaxed_to_within_0.01_to_0.2_eV_a_cell": 2, "some_with_other_sites_or_bonds (which needn't be the next lowest)": [{"r²SCAN+rVV10_energy_above_this_one_eV_a_cell": 0.01, "added_atoms": "4 I bonded to 1 Al and 1 Ni; 3 I bonded to 1 Al; 2 I bonded to 1 Al, with at least one of those over 0.6 Å above it; 1 I bonded to 1 Al and 2 Ni; 1 I bonded to 1 Al and 2 Ni, with at least one of those over 0.6 Å above it; 1 I bonded to 2 Al, with at least one of those over 0.6 Å above it. Broken bonds of the surface's own: 14. New ones: 3."}, {"r²SCAN+rVV10_energy_above_this_one_eV_a_cell": 3.72, "added_atoms": "3 I bonded to 1 Al and 1 Ni; 3 I bonded to 1 Al and 1 Ni, with at least one of those over 0.6 Å above it; 1 I bonded to 1 Al; 1 I bonded to 1 Al and 2 Ni, with at least one of those over 0.6 Å above it; 1 I bonded to 2 Al; 1 I bonded to 2 Ni; 1 I bonded to 2 Ni, with at least one of those over 0.6 Å above it; 1 I bonded to 3 Ni, with at least one of those over 0.6 Å above it. Broken bonds of the surface's own: 20. New ones: 1."}, {"r²SCAN+rVV10_energy_above_this_one_eV_a_cell": 3.79, "added_atoms": "3 I bonded to 1 Al and 1 Ni; 2 I bonded to 1 Al; 1 I bonded to 1 Al and 1 Ni, with at least one of those over 0.6 Å above it; 1 I bonded to 1 Al and 2 Ni, with at least one of those over 0.6 Å above it; 1 I bonded to 1 Ni; 1 I bonded to 2 Al; 1 I bonded to 2 Ni; 1 I bonded to 2 Ni, with at least one of those over 0.6 Å above it; 1 I bonded to 3 Ni, with at least one of those over 0.6 Å above it. Broken bonds of the surface's own: 20. New ones: 2."}]}, "structure": {"about": "Relaxed in r²SCAN+rVV10, in Cartesian Å, and without its 32 deepest atoms.", "cell": [[11.43, 0.0, 0.0], [-5.715, 8.082, 0.0], [0.0, 0.0, 26.0]], "added": ["I 7.08 0.73 16.84", "I 4.52 2.50 13.91", "I 4.76 6.67 13.64", "I 0.22 6.64 13.43", "I 0.73 2.56 13.17", "I 8.24 2.21 13.15", "I 2.58 0.90 10.30", "I 6.24 4.76 10.28", "I 6.40 0.64 10.21", "I 2.46 5.04 10.19", "I -1.36 4.24 10.06", "I 10.11 0.26 9.99"], "others": ["Al 6.27 0.81 14.51", "Al 10.41 0.87 12.67", "Al 4.27 1.99 8.09", "Al 7.06 6.06 8.08", "Al -1.45 6.11 8.07", "Al 1.34 2.06 8.06", "Al 7.33 1.97 8.06", "Ni 9.97 1.96 8.04", "Al 1.48 6.08 7.99", "Ni 5.78 3.89 7.95", "Ni -2.88 8.04 7.94", "Ni -2.86 4.06 7.91", "Ni 2.83 3.98 7.91", "Ni 0.14 0.03 7.91", "Ni -0.03 8.03 7.89", "Ni 0.00 4.06 7.88", "Al 9.95 0.03 6.19", "Ni 5.76 2.01 6.09", "Ni -2.87 6.06 6.07", "Ni 2.85 2.05 6.07", "Al 4.31 4.07 6.06", "Ni 0.00 6.08 6.06", "Ni 5.67 6.10 6.05", "Al 1.47 8.08 6.04", "Al -1.44 4.02 6.02", "Al 7.13 4.07 6.01", "Al 4.27 0.02 6.01", "Al 1.43 4.05 5.99", "Ni -0.02 2.03 5.99", "Al 1.43 0.02 5.99", "Ni 2.88 6.07 5.98", "Ni 8.58 2.04 5.97"]}, "run_times": ["r²SCAN+rVV10 relaxation of the starting surface in our DFT code, with other functionals' single points (64 atoms): 1,199 s on 16 vCPUs (AMD EPYC).", "r²SCAN+rVV10 relaxations of a gas in our DFT code, with other functionals' single points, 8 runs (1 to 4 atoms): 29 to 3,287 s each on 8 vCPUs (AMD EPYC, Intel Xeon).", "relaxations with the treatment undone, on the learned potential PET-MAD-S (1.6): 22 s on 32 vCPUs (AMD EPYC 9755).", "r²SCAN+rVV10 relaxations of the surfaces that products leave behind, in our DFT code, with other functionals' single points, 3 runs (63 to 74 atoms): 813 to 3,384 s each on 32 vCPUs (AMD EPYC 9755, Intel Xeon).", "basin hopping on the learned potentials PET-MAD-XS and PET-MAD-S (1.6), 3 runs (76 atoms): 1,163 to 2,841 s each on 16 vCPUs (AMD EPYC).", "random changes to structures, with no calculation, 4 runs: 5 to 8 s each on 4 vCPUs (AMD EPYC, Intel Xeon).", "relaxations with a learned potential, and not DFT, 6 runs (76 atoms): 1 to 27 s each on one shared H100.", "r²SCAN+rVV10 relaxations of a coverage's candidates in our DFT code, with other functionals' single points, 4 runs (76 atoms): 1,541 to 10,609 s each on 32 vCPUs (AMD EPYC, AMD EPYC 9755, Intel Xeon)."]}